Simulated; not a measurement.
{"formula": "As2Se3", "space_group": "C2/m", "property": "a dopant's or impurity's charge states, levels and formation energy", "of": {"defect": "Zn on As's site", "site": ["As", "4i", 0.2954, 0, 0.8623]}, "series": ["Guests on As's site in As2Se3 (C2/m)", "Zn on As's site in different crystals"], "results": {"r²SCAN+rVV10": {"method": {"name": "r²SCAN+rVV10 supercell at one k-point, searched from several starting structures in PBEsol, corrected for its size, and set against HSE06's band edges, with the energies of the states that are stable or nearly so from a larger supercell of 100 atoms at four k-points", "program": "VASP 6.6.1 for the supercells and the alignment of the band edges, and our DFT code for the host's permittivities, gap in HSE06 and competing phases, with our own scripts for the search, the relaxations and the size correction", "known_error": "As it's run here, 23 levels of single acceptors were 0.20 eV from measured ones on average, or 48% of their mean depth, and mostly too deep. It gave no value for 1 more, which may be the harder ones. For impurities of all sorts it missed our pass mark in Ge, since it lacked over a fifth of the levels and it often mistook the change from one guest to another: 29 levels were 24% of the gap off on average, and mostly too high. The tests of the method as it's run here weren't blind: the calculation, and our rules for which values count, were refined after results on those cases had been seen, though nothing was fitted to them. With earlier builds and no larger supercell, a blind test missed our pass mark on 15 acceptors, whose depths were 0.20 eV from measured ones on average (75% of the mean depth), and mostly too large. Formation energies were checked only for 8 interstitial 3d metals in Si, and were 0.43 eV (16%) from measured ones on average, and mostly too low.", "formation_energies": "They are VASP's, all lowered by 0.02 eV, which is our DFT code's difference from it on single points at a charge of −1, each with its own elements. That is because VASP's PAW files here are lighter."}, "values": {"host_band_gap_in_HSE06_eV": 1.06, "stable_charges": [0, -1], "transition_levels": [{"charges": "0/-1", "rests_on": "a hydrogen-like model with r²SCAN's band mass", "above_valence_band_eV": 0.0, "below_conduction_band_eV": 1.06, "kind": "shallow acceptor"}], "formation_energy_with_fermi_level_at_valence_band_top_eV": {"0": 0.92, "-1": 0.92}, "formation_energy_with_fermi_level_in_mid_gap_eV": 0.39, "growth_for_these_energies": {"favours_the_defect": "most", "chemical_potentials_from_elements_at_0_K_eV": {"Zn": -1.66, "As": -0.31}, "in_equilibrium_with": ["elemental Se", "solid ZnSe from the Materials Project"]}}, "bader_charges": {"method": "Bader's partition of r²SCAN+rVV10's density in our DFT code, on VASP's structures and spins, in units of e. They are usually much smaller than formal charges.", "by_the_cell's_charge": {"−1": {"guest": 0.82, "atom_that_it_replaces": 0.66, "nearest_neighbours": [{"element": "Se", "count": 4, "mean_charge": -0.5, "in_the_perfect_crystal": -0.39}]}}}, "second_code": {"method": "Our DFT code repeated the stable states in r²SCAN+rVV10 as single points on VASP's structures and spins, with its own PAW files and its own energies of the elements. It then searched each for a lower electronic state, with the spin free and the atoms held. The structures, the band edges, any change in a larger supercell and any hydrogen-like estimate are taken from the first calculation, so those aren't checked.", "formation_energy_from_the_elements_in_mid_gap": {"VASP_eV": -0.93, "dft_eV": -0.96, "difference_as_percent": -2.6}, "search_by_charge": {"−1": "It found no state more than 0.05 eV lower."}}}, "HSE06": {"method": {"name": "HSE06 supercell at one k-point, with the atoms relaxed from where r²SCAN+rVV10 left them after a search in PBEsol, and also from where the other hybrid did, and corrected for its size, with r²SCAN+rVV10's changes of energy in a larger supercell of 100 atoms at four k-points", "program": "Our DFT code, after the semilocal runs in VASP 6.6.1, with our own scripts for the search, the relaxations and the size correction", "known_error": "As it's run here, 22 levels of single acceptors were 0.12 eV from measured ones on average, or 29% of their mean depth. It gave no value for 2 more, which may be the harder ones. For impurities of all sorts it missed our pass mark in Ge, since it lacked over a fifth of the levels and it often mistook the change from one guest to another: 30 levels were 24% of the gap off on average, and mostly too high. The tests of the method as it's run here weren't blind: the calculation, and our rules for which values count, were refined after results on those cases had been seen, though nothing was fitted to them."}, "values": {"host_band_gap_eV": 1.02, "stable_charges": [0, -1], "transition_levels": [{"charges": "0/-1", "rests_on": "a hydrogen-like model with r²SCAN's band mass", "above_valence_band_eV": 0.0, "below_conduction_band_eV": 1.02, "kind": "shallow acceptor"}]}}, "DD-RSH-CAM": {"method": {"name": "DD-RSH-CAM supercell at one k-point, with the atoms relaxed from where r²SCAN+rVV10 left them after a search in PBEsol, and also from where the other hybrid did, and corrected for its size, with r²SCAN+rVV10's changes of energy in a larger supercell of 100 atoms at four k-points", "program": "Our DFT code, after the semilocal runs in VASP 6.6.1, with our own scripts for the search, the relaxations and the size correction", "known_error": "As it's run here, 20 levels of single acceptors were 0.53 eV from measured ones on average, or 122% of their mean depth, and mostly too deep. We count that as a miss. It gave no value for 4 more, which may be the harder ones. For impurities of all sorts it missed our pass mark in Ge, since it lacked over a fifth of the levels and it often mistook the change from one guest to another: 30 levels were 23% of the gap off on average, and mostly too high. The tests of the method as it's run here weren't blind: the calculation, and our rules for which values count, were refined after results on those cases had been seen, though nothing was fitted to them."}, "values": {"host_band_gap_eV": 0.94, "stable_charges": [0, -1], "transition_levels": [{"charges": "0/-1", "rests_on": "a hydrogen-like model with r²SCAN's band mass", "above_valence_band_eV": 0.0, "below_conduction_band_eV": 0.94, "kind": "shallow acceptor"}]}}}, "formation_energy_from_the_elements_in_mid_gap": {"about": "The guest comes from its element at 0 K, and any atom that it replaces returns to its own, so no compound limits their chemical potentials. The Fermi level is in the middle of HSE06's gap, and each method has its own lowest charge there. The elements have r²SCAN's structures and magnetic orders in each method, but for weak moments and moves worth under 0.05 eV, and any change that r²SCAN found in a larger supercell is added in each. Unless it's noted otherwise, the r²SCAN and rev-vdW-DF2 values are VASP's, shifted by our DFT code's difference from it on single points in r²SCAN. The HSE06 value comes from the same code and supercells as its levels, with no dispersion forces. The rev-vdW-DF2 value comes from single points in VASP on r²SCAN's structures and spins, at each charge within 0.5 eV of the lowest in r²SCAN. HSE06's and rev-vdW-DF2's formation energies haven't been checked against measurements.", "r²SCAN+rVV10": {"program": "VASP, shifted towards our DFT code", "charge": -1, "energy_eV": -0.96}, "HSE06": {"program": "our DFT code", "charge": -1, "energy_eV": -1.15, "by_charge_with_fermi_level_at_valence_band_top_eV": {"−1": -0.64}}, "rev-vdW-DF2": {"program": "VASP, shifted towards our DFT code", "charge": -1, "energy_eV": -0.61}, "agreement": {"on_the_sign": "they agree", "spread_eV": 0.54, "spread_as_percent_of_the_mean_size": 60}}, "explaining_quantities": {"about": "These are for the first supercell, and the charges that came out stable, except those whose energy is only an estimate. Each functional relaxes from the last one's structure, and stops once it's predicted to gain under 8 meV more (16 in r²SCAN, after its first step), so distances may be a few hundredths of an Å off its own minimum, or still the last one's. One k-point can split bonds that should be equal, by as much as 6% for a soft centre in a narrow gap, and so a splitting of that size doesn't show a real distortion. A guest's move off its site may be false too. Orbitals are Kohn–Sham ones at the supercell's one k-point, which misses the band edges, and count from that functional's own valence-band top with no correction for the cell's charge, so they aren't transition levels. The nearest atoms needn't all be bonded.", "host_band_edges_on_r²SCAN+rVV10's_structure_with_the_mean_potentials_aligned": {"r²SCAN+rVV10": {"valence_band_top_eV": 0.0, "conduction_band_bottom_eV": 0.74}, "HSE06": {"valence_band_top_eV": -0.15, "conduction_band_bottom_eV": 0.91}}, "host_static_permittivity_in_r²SCAN_principal_values": [13.2, 77.5, 100.7], "r²SCAN+rVV10": {"moments_and_shares": "within VASP's atomic spheres", "nearest_atoms_of_the_replaced_atom_Å": {"Se": [2.53, 2.61, 2.61, 2.76, 2.76, 2.83]}, "by_charge": {"-1": {"nearest_atoms_Å": {"Se": [2.46, 2.46, 2.47, 2.52]}, "guest_off_its_site_Å": 0.61, "largest_move_of_a_host_atom_Å": 0.33, "the_cell's_moment_μB": 0, "highest_filled_orbital": {"eV": -0.18, "percent_on_the_guest": 1}, "lowest_empty_orbital": {"eV": 1.09, "percent_on_the_guest": 0}}}}, "HSE06": {"moments_and_shares": "Hirshfeld's and Voronoi's, in our DFT code", "nearest_atoms_of_the_replaced_atom_Å": {"Se": [2.51, 2.6, 2.6, 2.76, 2.76, 2.83]}, "by_charge": {"-1": {"nearest_atoms_Å": {"Se": [2.46, 2.48, 2.48, 2.51, 3.35, 3.35]}, "guest_off_its_site_Å": 0.49, "largest_move_of_a_host_atom_Å": 0.43, "the_cell's_moment_μB": 0, "highest_filled_orbital": {"eV": -0.24, "percent_on_the_guest": 1}, "lowest_empty_orbital": {"eV": 1.48, "percent_on_the_guest": 0}}}}, "DD-RSH-CAM": {"moments_and_shares": "Hirshfeld's and Voronoi's, in our DFT code", "nearest_atoms_of_the_replaced_atom_Å": {"Se": [2.52, 2.6, 2.6, 2.76, 2.76, 2.82]}, "by_charge": {"-1": {"nearest_atoms_Å": {"Se": [2.49, 2.49, 2.5, 2.54, 3.28, 3.29]}, "guest_off_its_site_Å": 0.53, "largest_move_of_a_host_atom_Å": 0.3, "the_cell's_moment_μB": 0, "highest_filled_orbital": {"eV": -0.22, "percent_on_the_guest": 0}, "lowest_empty_orbital": {"eV": 1.37, "percent_on_the_guest": 0}}}}}, "structure": {"host": {"relaxed_in": "r²SCAN+rVV10", "relaxed_by": "our DFT code", "cell": {"a": 13.681, "b": 3.733, "c": 9.505, "beta": 94.74}, "sites": [["As", "4i", 0.1153, 0, 0.4327], ["As", "4i", 0.2954, 0, 0.8623], ["Se", "4i", 0.131, 0, 0.966], ["Se", "4i", 0.2728, 0, 0.3345], ["Se", "4i", 0.4666, 0, 0.7111]], "starting_structure": "a measured one from the Crystallography Open Database"}, "defect_in_r²SCAN+rVV10": {"supercell_vectors_Å": [[-0.808, 0.0, 9.471], [6.841, -9.333, 0.016], [6.841, 9.333, 0.016]], "the_16_nearest_atoms_from_the_guest_by_charge_Å": {"-1": [["Se", 0.53, -2.02, 1.28], ["Se", 0.53, 2.02, 1.29], ["Se", 1.68, 0.0, -1.81], ["Se", -2.46, 0.0, 0.51], ["Se", -1.32, -1.92, -2.42], ["Se", -1.32, 1.91, -2.43], ["As", -1.83, -1.85, 2.16], ["As", -1.84, 1.85, 2.16], ["As", -0.43, 3.79, -0.37], ["As", -0.43, -3.79, -0.37], ["As", 0.89, -1.91, -3.29], ["As", 0.9, 1.91, -3.29], ["Se", -1.05, 0.0, 4.09], ["Se", 2.36, 0.0, 3.54], ["Se", 4.02, 1.89, 0.55], ["Se", 4.02, -1.89, 0.55]]}}}, "notes": {"on all the methods": ["Charges from +1 to −1 were calculated, in a supercell of 50 atoms whose images lie 9.5 Å apart. There, at one mean-value k-point, away from Γ, VASP relaxed 50 defect structures with PBEsol, and then, with r²SCAN+rVV10, the best at each charge that the defect held. A relaxation stops, often at its first step in the second functional, once it is predicted to gain under 4 meV more in the first or 8 meV in the second (16 after its first step), and that gain is counted. One that runs out of steps may have up to 50 meV left. The size correction (after Kumagai and Oba) uses a static permittivity of 13 to 101 by axis. Of the structures in PBEsol, 16 began from random distortions on the reported site, at charges of +1 and −1, and eleven of these came to no usable end. Where PBEsol left other forms near the best there, the lowest few were relaxed in r²SCAN+rVV10 too. Last, two in PBEsol began from the best structure of a nearby charge. That stage found no clearly lower state that is counted. Each of two sites of As had its own search through the charges. The numbers here are for the site As2, on which the defect costs least in r²SCAN+rVV10, to within 0.05 eV, at a charge of −1.", "The levels on the other site are only for information, and are from r²SCAN+rVV10's energies in the first supercell, counted from HSE06's valence-band top. On As1 it costs 0.39 eV more in mid-gap, and has (0/−1) shallow, under 0.01 eV from the valence-band top by a hydrogen-like model.", "Only the nearest neighbours are listed, so longer bonds may be left out.", "An element's sites are numbered in the order in which the structure lists them.", "Every value leaves out spin–orbit coupling, which in r²SCAN+rVV10 hardly changes the host's gap.", "The host was relaxed with its symmetry kept. On a coarser k-mesh that both codes took, VASP's gap with the supercell's PAW files differs from our DFT code's in HSE06 by −0.013 eV (−1.2%), and in DD-RSH-CAM by +0.009 eV (+0.9%).", "DD-RSH-CAM's share of exact exchange comes from the electronic permittivity in r²SCAN, and wasn't made self-consistent. Fitted to the screening in the random-phase approximation on r²SCAN's bands, its inverse range is 1.22 Å⁻¹.", "The search can still miss a lower structure. In 91 settled defects of a random sample, twelve further random starting structures at each charge that they held lowered the least energy at some Fermi level by over 0.1 eV in 11, in r²SCAN's first supercell. The median of those falls was 0.4 eV (17% of the gap), and the largest 1.9 eV. Counting unstable charges too, 27 of 424 states fell by over 0.1 eV. This record's values include no such further random structures.", "To scale any error here, 0.1 eV is 9.4% of this crystal's gap in HSE06. The tests and other runs of ours that the methods' notes cite mostly used earlier builds of the programs."], "on r²SCAN+rVV10": ["Aligned by the mean electrostatic potential, HSE06's valence-band top lies 0.15 eV below r²SCAN+rVV10's, and its conduction-band bottom 0.17 eV above r²SCAN+rVV10's, whose gap is 0.74 eV with the supercell's settings. Unless it is said below, a deep level stays put while those edges move, so its depth changes by that edge's shift.", "With r²SCAN+rVV10, VASP also relaxed the states that are stable or nearly so in a larger supercell, of 100 atoms whose images lie 13.7 Å apart, and corrected them likewise. That changed their energies by +0.15 eV at −1. In that cell they and the perfect crystal were last relaxed with four k-points in place of one, which by itself changed their energies by up to 0.01 eV. The results include those changes, while the structures are the first cell's. Any other charge takes the change of the nearest one that was repeated. Counting from the valence-band top, the first cell alone gave (0/−1) shallow, under 0.01 eV from the valence-band top by a hydrogen-like model. A still larger cell might move the formation energy by up to as much again, either way.", "The level (0/−1) is shallow: no deeper state of its hole was found by a search that began in PBEsol, and a hydrogen-like model with a calculated band mass of 0.57 free-electron masses binds it by under 0.01 eV. No positive state was found to be stable in the gap (though the crossing (+1/−1) lies only 0.23 eV inside the valence band).", "At a charge of +1 it or the atoms near it can rearrange, but the best such structure that was found misses being stable by 0.47 eV where it comes nearest: it has 5 Se at 2.42 to 2.77 Å, where As had 6 Se at 2.53 to 2.85 Å (of which 1 Se is now 3.56 Å away), and lies 0.9 Å off the site, and one Se atom has moved 0.9 Å towards the defect's site, and two Se have formed a bond of 2.41 Å.", "With the Fermi level less than 0.14 eV below the conduction-band bottom its energy is below zero, so it would form until it had pushed the Fermi level back.", "The chemical potentials rest on energies at 0 K in r²SCAN+rVV10, by our DFT code, of the elements, the host and any competing phases, each relaxed within its symmetry and searched for lower magnetic states in small cells. Those phases were picked from lists of known and predicted crystals by earlier calculations and learned potentials' estimates, so one may have been missed. Unmeasured cells that seem to be only the host with a little of the guest weren't counted."], "on HSE06": ["Our DFT code then relaxed the perfect cell and four of the defect's structures in HSE06, on the same lattice but without dispersion forces. The perfect cell's atoms moved by up to 0.03 Å, which gained 0.09 eV, and the defect's structures were given the same moves beforehand. The valence-band top and the gap of 1.02 eV are HSE06's by our DFT code for the crystal's own cell, whose atoms were relaxed likewise, but on a k-mesh and with its symmetry kept. That narrowed the gap by 0.04 eV.", "At each structure's end our DFT code searched for a lower electronic state, with the net spin free. The atoms were held in that search, so it can miss a state that is lower only once they have moved. For the states that count it found none more than 0.03 eV lower.", "At a charge of +1 the defect was also relaxed from the structure and spin that it has in DD-RSH-CAM, which gave no clearly lower state that it holds tightly.", "With r²SCAN+rVV10, VASP also relaxed the states that are stable or nearly so in a larger supercell, of 100 atoms whose images lie 13.7 Å apart, and corrected them likewise. That changed their energies by +0.15 eV at −1. In that cell they and the perfect crystal were last relaxed with four k-points in place of one, which by itself changed their energies by up to 0.01 eV. HSE06 wasn't run in that cell, and its energies at those charges are given the same changes. Any other charge takes the change of the nearest one that was repeated.", "As the Fermi level rises through the gap, the defect's charge goes from 0 to −1. (0/−1) is shallow: no deeper state of its hole was found, and a hydrogen-like model with a calculated band mass of 0.57 free-electron masses binds it by under 0.01 eV. No positive state was found to be stable in the gap (though the crossing (+1/−1) lies only 0.03 eV inside the valence band).", "Counting from the valence-band top, the study from r²SCAN+rVV10's energies, in HSE06's gap of 1.06 eV on r²SCAN's structure, has (0/−1) shallow, under 0.01 eV from the valence-band top by a hydrogen-like model.", "At a charge of −1, it has 4 Se at 2.46 to 2.51 Å, where As had 6 Se at 2.51 to 2.85 Å (of which 2 Se are now 3.35 Å away), and lies 0.5 Å off the site.", "At a charge of +1 it can rearrange, but the best such structure that was found misses being stable by 0.06 eV where it comes nearest: it has 4 Se at 2.43 to 2.49 Å, where As had 6 Se at 2.51 to 2.85 Å (of which 2 Se are now 3.03 to 3.49 Å away), and lies 0.9 Å off the site, and one Se atom has moved 1.1 Å towards the defect's site, and two Se have formed a bond of 2.37 Å.", "In HSE06 some of the charge is in a band at a charge of 0, so that state is left out.", "The defect's own relaxation in HSE06 gained 0.29 eV at +1 and 0.09 eV at −1.", "These further numbers aren't settled. A state at a charge of 0 isn't counted, since some of the charge is in a band. If it is counted, then by HSE06's own states, at +1, 0 and −1, (0/−1) lies 0.04 eV inside the valence band. The energy of so spread a hole depends on the cell. At its one k-point, the perfect crystal's highest filled level lies 0.17 eV below the valence-band top, and the hole gains up to 0.11 eV by exchange with itself.", "A shallow level's depth isn't the hybrid's own, since the model takes the mass and permittivity that the study in r²SCAN used."], "on DD-RSH-CAM": ["Our DFT code then relaxed the perfect cell and four of the defect's structures in DD-RSH-CAM, on the same lattice but without dispersion forces. The perfect cell's atoms moved by up to 0.02 Å, which gained 0.05 eV, and the defect's structures were given the same moves beforehand. The valence-band top and the gap of 0.94 eV are DD-RSH-CAM's by our DFT code for the crystal's own cell, whose atoms were relaxed likewise, but on a k-mesh and with its symmetry kept. That narrowed the gap by 0.02 eV. DD-RSH-CAM's share of exact exchange falls from 100% at short range to 6% at long range, which is the inverse of the crystal's electronic permittivity, and is half way between at 0.4 Å.", "At each structure's end our DFT code searched for a lower electronic state, with the net spin free. The atoms were held in that search, so it can miss a state that is lower only once they have moved. For the states that count it found none more than 0.03 eV lower.", "At a charge of +1 the defect was also relaxed from the structure and spin that it has in HSE06, which gave no clearly lower state that it holds tightly.", "With r²SCAN+rVV10, VASP also relaxed the states that are stable or nearly so in a larger supercell, of 100 atoms whose images lie 13.7 Å apart, and corrected them likewise. That changed their energies by +0.15 eV at −1. In that cell they and the perfect crystal were last relaxed with four k-points in place of one, which by itself changed their energies by up to 0.01 eV. DD-RSH-CAM wasn't run in that cell, and its energies at those charges are given the same changes. Any other charge takes the change of the nearest one that was repeated.", "As the Fermi level rises through the gap, the defect's charge goes from 0 to −1. (0/−1) is shallow: no deeper state of its hole was found, and a hydrogen-like model with a calculated band mass of 0.57 free-electron masses binds it by under 0.01 eV. No positive state was found to be stable in the gap (though the crossing (+1/−1) lies only 0.14 eV inside the valence band).", "Counting from the valence-band top, the study from r²SCAN+rVV10's energies, in HSE06's gap of 1.1 eV, has (0/−1) shallow, under 0.01 eV from the valence-band top by a hydrogen-like model.", "At a charge of −1, it has 4 Se at 2.49 to 2.54 Å, where As had 6 Se at 2.52 to 2.84 Å (of which 2 Se are now 3.28 Å away), and lies 0.5 Å off the site.", "At a charge of +1 it can rearrange, but the best such structure that was found misses being stable by 0.29 eV where it comes nearest: it has 5 Se at 2.45 to 2.85 Å, where As had 6 Se at 2.52 to 2.84 Å (of which 1 Se is now 3.50 Å away), and lies 0.9 Å off the site, and one Se atom has moved 1.0 Å towards the defect's site, and two Se have formed a bond of 2.38 Å.", "In DD-RSH-CAM some of the charge is in a band at a charge of 0, so that state is left out.", "The defect's own relaxation in DD-RSH-CAM gained 0.15 eV at +1 and 0.05 eV at −1.", "These further numbers aren't settled. A state at a charge of 0 isn't counted, since some of the charge is in a band. If it is counted, then by DD-RSH-CAM's own states, at +1, 0 and −1, (0/−1) lies 0.04 eV inside the valence band. The energy of so spread a hole depends on the cell. At its one k-point, the perfect crystal's highest filled level lies 0.15 eV below the valence-band top, and the hole gains up to 0.10 eV by exchange with itself.", "A shallow level's depth isn't the hybrid's own, since the model takes the mass and permittivity that the study in r²SCAN used."]}, "run_times": ["HSE06 single point, with a search for lower states, in our DFT code (50 atoms): 214 s on 8 vCPUs (AMD EPYC).", "HSE06 relaxation, with a search for lower states, in our DFT code, 6 runs (50 atoms): 167 to 1,335 s each on 8 vCPUs (AMD EPYC, Intel Xeon).", "HSE06 band edges of the host in our DFT code (10 atoms): 22 s on 16 vCPUs (AMD EPYC).", "HSE06 relaxation of the host's own cell in our DFT code (10 atoms): 69 s on 8 vCPUs (AMD EPYC).", "HSE06 band edges of the host in our DFT code (10 atoms): 39 s on 8 vCPUs (AMD EPYC).", "DD-RSH-CAM single point, with a search for lower states, in our DFT code (50 atoms): 234 s on 8 vCPUs (AMD EPYC).", "DD-RSH-CAM relaxation, with a search for lower states, in our DFT code, 6 runs (50 atoms): 208 to 924 s each on 8 vCPUs (AMD EPYC, Intel Xeon).", "DD-RSH-CAM band edges of the host in our DFT code (10 atoms): 30 s on 16 vCPUs (AMD EPYC).", "DD-RSH-CAM relaxation of the host's own cell in our DFT code (10 atoms): 66 s on 8 vCPUs (AMD EPYC).", "DD-RSH-CAM band edges of the host in our DFT code (10 atoms): 181 s on 8 vCPUs (Intel Xeon).", "HSE06 single point of a reference in our DFT code, 2 runs (2 atoms): 15 to 28 s each on 8 vCPUs (AMD EPYC).", "r²SCAN+rVV10 single point, with a search for lower states, in our DFT code, 2 runs (50 atoms): 80 to 152 s each on 8 vCPUs (Intel Xeon).", "r²SCAN+rVV10 single point of a reference in our DFT code, 2 runs (2 atoms): 4 to 7 s each on 8 vCPUs (AMD EPYC, Intel Xeon)."]}